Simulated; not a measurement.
{"formula": "Ba2GeSb4S10", "space_group": "P4_2/mbc", "property": "dielectric response", "method": {"name": "r²SCAN perturbation theory for the field, and r²SCAN+rVV10 finite displacements for the vibrations, at 0 K", "program": "dft", "known_error": "In our tests against measurements, in r²SCAN, electronic permittivities of main-group and closed-shell compounds were typically 4% too high (65 crystals), and static ones from 20 to 40 were 16% off (20, mostly measured at room temperature)."}, "notes": ["In our tests on crystals that have gaps under 1.5 eV and no Pb or Bi, the electronic permittivity was up to 40% off.", "The indices and the reflectance, at normal incidence, hold well below the gap and above the vibrations, and the polarisability is by Clausius and Mossotti's relation. A single permittivity is a mean over directions, and the single index and the reflectance follow from the mean electronic permittivity. The principal indices are listed lowest first, and the birefringence is their spread.", "Tensors have x along a and y in the plane of a and b, and a Born tensor is that of the atom at its site's listed position, with a row for each direction of the field. An element's sites are numbered in the structure's order.", "The listed frequencies are harmonic, at Γ and transverse, with each degenerate set given once. Stability away from Γ wasn't calculated.", "The values leave out spin–orbit coupling.", "The remaining notes are on the crystal's structure and ground state.", "The gap in r²SCAN+rVV10 is typically 20 to 30% too narrow, by our tests."], "caution": "Some of these results are doubtful; see the notes after them.", "values": {"static_permittivity": 20.2, "electronic_permittivity": 6.95, "ionic_permittivity": 13.3, "refractive_index": 2.64, "principal_refractive_indices": [2.611, 2.611, 2.684], "birefringence": 0.073, "reflectance_below_the_gap": 0.202, "electronic_polarisability_Å3_per_formula_unit": 69.9, "static_permittivity_tensor": [[17.6, 0, 0], [0, 17.6, 0], [0, 0, 25.6]], "electronic_permittivity_tensor": [[6.82, 0, 0], [0, 6.82, 0], [0, 0, 7.21]], "born_charges_e": [{"site": "Ba", "mean": 2.99, "tensor": [[2.79, -0.74, 0.19], [-0.74, 2.79, -0.19], [0.07, -0.07, 3.38]]}, {"site": "Ge", "mean": 3.12, "tensor": [[2.28, 1.24, 0], [-1.24, 2.28, 0], [0, 0, 4.81]]}, {"site": "Sb1", "mean": 4.12, "tensor": [[3.65, 0.91, 0], [0.91, 4.31, 0], [0, 0, 4.38]]}, {"site": "Sb2", "mean": 2.61, "tensor": [[3.83, 0.23, 0], [0.74, 2.32, 0], [0, 0, 1.68]]}, {"site": "S1", "mean": -1.84, "tensor": [[-2.84, -0.49, 0], [0.28, -1.34, 0], [0, 0, -1.34]]}, {"site": "S2", "mean": -2.52, "tensor": [[-2.13, -0.37, -0.94], [0.11, -2.32, -0.04], [-0.77, -0.05, -3.13]]}, {"site": "S3", "mean": -2.19, "tensor": [[-2.35, -1.17, 0.18], [-0.6, -2.09, -0.32], [0.15, -0.3, -2.13]]}], "infrared_active_frequencies_cm-1": [40, 47, 63, 63, 67, 67, 69, 73, 86, 88, 97, 106, 112, 123, 128, 131, 132, 141, 144, 156, 161, 161, 168, 187, 192, 206, 220, 227, 233, 298, 310, 317, 320, 322, 349, 352, 382, 385, 386], "permittivity_that_each_adds": [0.53, 0.34, 0.01, 1.01, 0.44, 1.31, 0.0, 0.08, 0.0, 0.82, 2.07, 0.21, 0.35, 1.58, 0.06, 0.2, 0.02, 0.12, 0.02, 0.33, 0.68, 0.23, 0.05, 0.07, 1.67, 0.01, 0.11, 0.02, 0.01, 0.29, 0.01, 0.16, 0.16, 0.04, 0.0, 0.02, 0.1, 0.0, 0.13], "other_optical_frequencies_cm-1": [38, 38, 42, 43, 49, 51, 51, 52, 53, 53, 57, 57, 61, 62, 64, 65, 66, 67, 73, 73, 77, 77, 77, 78, 80, 83, 83, 85, 85, 86, 91, 92, 93, 95, 99, 100, 108, 115, 117, 118, 120, 121, 127, 129, 129, 131, 131, 133, 134, 139, 141, 142, 143, 146, 151, 154, 157, 159, 165, 167, 169, 171, 172, 177, 179, 181, 183, 184, 186, 187, 189, 190, 193, 196, 199, 201, 214, 217, 219, 219, 224, 235, 238, 243, 245, 300, 301, 314, 315, 315, 317, 318, 319, 319, 322, 323, 330, 332, 350, 351, 351, 351, 363, 363, 364, 365, 375, 376, 388, 395, 402], "highest_polar_longitudinal_frequency_cm-1": 401}, "structure": {"cell": {"a": 11.393, "c": 13.569}, "sites": [["Ba", "8g", 0.2334, 0.7334, 0.25], ["Ge", "4b", 0, 0, 0.25], ["Sb", "8h", 0.039, 0.845, 0], ["Sb", "8h", 0.1309, 0.4126, 0], ["S", "8h", 0.2306, 0.7437, 0], ["S", "16i", 0.0192, 0.1531, 0.3492], ["S", "16i", 0.021, 0.3185, 0.1335]], "relaxed_in": "r²SCAN+rVV10", "starting_structure": "a measured one from the Crystallography Open Database"}, "ground_state": {"method": "r²SCAN+rVV10", "program": "dft", "energy_above_hull_meV_per_atom": 0, "magnetic_order": "none"}, "notes_on_the_results": {"notes": ["The least direct gap is only 1.41 eV in r²SCAN+rVV10, whose gaps are usually too narrow, so the electronic permittivity and the figures that grow with it may be too large. In our tests r²SCAN's ε∞ was 7% above measurement in GaAs, but 29% in Cu₂O, whose band edge has d states.", "Of the 13.3 that the ions add to the mean permittivity, 2.07 comes from the vibration at 97 cm⁻¹ (kinetic energy 37% S, 29% Ba and 25% Ge), 1.67 from that at 192 cm⁻¹ (81% S and 11% Ge) and 1.58 from that at 123 cm⁻¹ (58% S, 31% Sb and 11% Ge). The lowest vibration that adds 0.1 or more is at 40 cm⁻¹ (80% Sb and 17% S), and adds 0.53. The polar vibrations' mean frequency, weighted by what each adds and taken over inverse squares, is 87 cm⁻¹.", "The lowest optical vibration's kinetic energy is 52% Sb, 33% Ba and 16% S, and the highest one's 66% S and 33% Ge.", "The structure's symmetry forbids piezoelectricity."]}, "run_times": {"this_property": ["r²SCAN+rVV10 finite-difference Γ-point phonons with their ground state (68 atoms, 3×3×3 k-mesh): 24 min on 16 vCPUs (AMD EPYC).", "r²SCAN DFPT permittivity and Born charges with their ground state (68 atoms, 3×3×3 k-mesh, further k-points of its own for the field's response): 2.2 min on 16 vCPUs (AMD EPYC).", "Together these used 7.1 vCPU-hours."]}}